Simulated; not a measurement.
{"series": "Ions by the loss of CO from MH(CO), in the gas", "what_changes": "the central atom, M", "about": "These values are gathered from the members' own records, and the series may have further members that aren't given here. A pair of members is compared in the methods that have both. The methods disagree on it if two put it in opposite orders, each by more than any stated margin, and it's otherwise too close to tell if one is within that margin. Signs are counted likewise. A percentage is null where the mean size is within the margin. Agreement between methods doesn't show that they're right.", "quantities": [{"quantity": "the threshold at 0 K of dissociative ionisation, in eV", "methods_and_checks": ["A threshold is the least energy that an electron has to bring for the parts at rest, with no barrier or resonance calculated, and a negative one means that the step gives out energy. Single points in PySCF, in a triple-zeta basis with diffuse functions (quadruple zeta for CCSD(T)), on ωB97X-D3(BJ) structures, with a shared spin–orbit shift and, unless the value is vertical, zero-point energy. A member may never have been made. Each ion has the lowest form that any start reached. Other isomers weren't searched for, and may lie lower. The check that follows covers only the members that are marked as within it. On 16 measured thresholds of dissociative ionisation (of halomethanes, three hydrides and three carbonyls), ωB97M-V is off by a mean of 0.25 eV (2.1%), which passes the limit of 3% that was set beforehand, as do its trends."], "members": [{"member": "e⁻ + MoH(CO) → MoH⁺ + CO + 2 e⁻", "ωB97M-V": 8.33, "PBE0-D3(BJ)": 8.7, "r²SCAN-D4": 8.95, "B2GP-PLYP-D3(BJ)": 8.49, "CCSD(T)": 8.49}, {"member": "e⁻ + MnH(CO) → MnH⁺ + CO + 2 e⁻", "note": "In the reference determinant of CCSD(T), MnH(CO) is a mixture of spins (⟨S²⟩ is 6.69, against 6.00 for a pure quintet), which makes CCSD(T) and B2GP-PLYP-D3(BJ) less sure.", "ωB97M-V": 7.67, "PBE0-D3(BJ)": 7.9, "r²SCAN-D4": 8.21, "B2GP-PLYP-D3(BJ)": 7.43, "CCSD(T)": 7.53}, {"member": "e⁻ + FeH(CO) → FeH⁺ + CO + 2 e⁻", "note": "CCSD(T) is unsure, since its triples move it by 0.63 eV for this value. In the reference determinant of B2GP-PLYP-D3(BJ), FeH(CO) is a mixture of spins (⟨S²⟩ is 4.07, against 3.75 for a pure quartet), which makes B2GP-PLYP-D3(BJ) less sure.", "ωB97M-V": 8.74, "PBE0-D3(BJ)": 9.07, "r²SCAN-D4": 9.65, "B2GP-PLYP-D3(BJ)": 9.14, "CCSD(T)": 8.93}, {"member": "e⁻ + RuH(CO) → RuH⁺ + CO + 2 e⁻", "note": "The methods disagree on the spin of RuH⁺: the triplet is lower in ωB97M-V, by up to 0.20 eV. The relaxed RuH⁺ is taken as the quintet in every method. CCSD(T) is unsure, since its triples move it by 0.69 eV for this value.", "ωB97M-V": 10.19, "PBE0-D3(BJ)": 10.53, "r²SCAN-D4": 10.88, "B2GP-PLYP-D3(BJ)": 10.56, "CCSD(T)": 10.32}, {"member": "e⁻ + CoH(CO) → CoH⁺ + CO + 2 e⁻", "note": "CCSD(T) is unsure, since its triples move it by 0.68 eV for this value.", "ωB97M-V": 9.3, "PBE0-D3(BJ)": 9.53, "r²SCAN-D4": 10.14, "B2GP-PLYP-D3(BJ)": 9.85, "CCSD(T)": 9.49}, {"member": "e⁻ + RhH(CO) → RhH⁺ + CO + 2 e⁻", "note": "ωB97M-V is 0.46 eV from CCSD(T) for this value, so the main value is unsure. CCSD(T) is unsure, since its triples move it by 0.63 eV for this value.", "ωB97M-V": 10.06, "PBE0-D3(BJ)": 10.63, "r²SCAN-D4": 11.08, "B2GP-PLYP-D3(BJ)": 10.79, "CCSD(T)": 10.52}, {"member": "e⁻ + IrH(CO) → IrH⁺ + CO + 2 e⁻", "note": "CCSD(T) is unsure, since its triples move it by 0.66 eV for this value. The spin–orbit shift, which is only rough for a transition metal's ions, is 0.36 eV for this value.", "ωB97M-V": 10.9, "PBE0-D3(BJ)": 11.36, "r²SCAN-D4": 11.64, "B2GP-PLYP-D3(BJ)": 11.5, "CCSD(T)": 11.19}, {"member": "e⁻ + BH(CO) → BH⁺ + CO + 2 e⁻", "ωB97M-V": 11.66, "PBE0-D3(BJ)": 12.13, "r²SCAN-D4": 12.2, "B2GP-PLYP-D3(BJ)": 11.52, "CCSD(T)": 11.38}], "agreement": {"margin": 0.05, "all methods": {"on_each_member's_sign": {"agree": 8, "disagree": 0}, "on_each_pair's_order": {"agree": 26, "disagree": 1, "too_close_to_tell": 1}}, "PBE0-D3(BJ) against ωB97M-V": {"on_each_member's_sign": {"agree": 8, "disagree": 0}, "on_each_pair's_order": {"agree": 27, "disagree": 1}, "mean_difference": 0.375, "mean_absolute_difference_as_percent_of_the_mean_size": 3.9, "mean_absolute_difference_in_changes_between_members_as_percent_of_their_mean_size": 8.7}, "r²SCAN-D4 against ωB97M-V": {"on_each_member's_sign": {"agree": 8, "disagree": 0}, "on_each_pair's_order": {"agree": 27, "disagree": 1}, "mean_difference": 0.738, "mean_absolute_difference_as_percent_of_the_mean_size": 7.7, "mean_absolute_difference_in_changes_between_members_as_percent_of_their_mean_size": 12.9}, "B2GP-PLYP-D3(BJ) against ωB97M-V": {"on_each_member's_sign": {"agree": 8, "disagree": 0}, "on_each_pair's_order": {"agree": 26, "disagree": 1, "too_close_to_tell": 1}, "mean_difference": 0.304, "mean_absolute_difference_as_percent_of_the_mean_size": 4.2, "mean_absolute_difference_in_changes_between_members_as_percent_of_their_mean_size": 25.5}, "CCSD(T) against ωB97M-V": {"on_each_member's_sign": {"agree": 8, "disagree": 0}, "on_each_pair's_order": {"agree": 27, "disagree": 1}, "mean_difference": 0.125, "mean_absolute_difference_as_percent_of_the_mean_size": 2.4, "mean_absolute_difference_in_changes_between_members_as_percent_of_their_mean_size": 16.4}}}, {"quantity": "the threshold at 0 K of dissociative attachment, with the electron on what remains, in eV", "methods_and_checks": ["A threshold is the least energy that an electron has to bring for the parts at rest, with no barrier or resonance calculated, and a negative one means that the step gives out energy. Single points in PySCF, in a triple-zeta basis with diffuse functions (quadruple zeta for CCSD(T)), on ωB97X-D3(BJ) structures, with a shared spin–orbit shift and, unless the value is vertical, zero-point energy. A member may never have been made. Each ion has the lowest form that any start reached. Other isomers weren't searched for, and may lie lower. Thresholds of attachment aren't checked against measurements."], "members": [{"member": "e⁻ + MoH(CO) → MoH⁻ + CO", "note": "The methods disagree on the spin of MoH⁻: the septet is lower in PBE0-D3(BJ) and r²SCAN-D4, by up to 0.05 eV. The relaxed MoH⁻ is taken as the quintet in every method. In the reference determinant of CCSD(T), MoH⁻ is a mixture of spins (⟨S²⟩ is 6.57, against 6.00 for a pure quintet), which makes CCSD(T) and B2GP-PLYP-D3(BJ) less sure.", "ωB97M-V": 0.31, "PBE0-D3(BJ)": 0.63, "r²SCAN-D4": 0.68, "B2GP-PLYP-D3(BJ)": 0.52, "CCSD(T)": 0.27}, {"member": "e⁻ + MnH(CO) → MnH⁻ + CO", "note": "In the reference determinant of CCSD(T), MnH(CO) is a mixture of spins (⟨S²⟩ is 6.69, against 6.00 for a pure quintet), which makes CCSD(T) and B2GP-PLYP-D3(BJ) less sure.", "ωB97M-V": -0.22, "PBE0-D3(BJ)": 0.18, "r²SCAN-D4": 0.41, "B2GP-PLYP-D3(BJ)": -0.26, "CCSD(T)": -0.32}, {"member": "e⁻ + FeH(CO) → FeH⁻ + CO", "note": "In the reference determinant of B2GP-PLYP-D3(BJ), FeH(CO) is a mixture of spins (⟨S²⟩ is 4.07, against 3.75 for a pure quartet), which makes B2GP-PLYP-D3(BJ) less sure.", "ωB97M-V": 0.43, "PBE0-D3(BJ)": 0.77, "r²SCAN-D4": 1.05, "B2GP-PLYP-D3(BJ)": 1.08, "CCSD(T)": 0.61}, {"member": "e⁻ + RuH(CO) → RuH⁻ + CO", "note": "In ωB97M-V, RuH⁻ is a mixture of spins (⟨S²⟩ is 2.32, against 2.00 for a pure triplet), and no energy is corrected for that.", "ωB97M-V": 1.3, "PBE0-D3(BJ)": 1.66, "r²SCAN-D4": 1.84, "B2GP-PLYP-D3(BJ)": 1.86, "CCSD(T)": 1.43}, {"member": "e⁻ + CoH(CO) → CoH⁻ + CO", "note": "The methods disagree on the spin of CoH⁻: the doublet is lower in B2GP-PLYP-D3(BJ), by up to 0.23 eV. The relaxed CoH⁻ is taken as the quartet in every method.", "ωB97M-V": 0.73, "PBE0-D3(BJ)": 0.93, "r²SCAN-D4": 1.19, "B2GP-PLYP-D3(BJ)": 1.66, "CCSD(T)": 0.94}, {"member": "e⁻ + RhH(CO) → RhH⁻ + CO", "note": "In the reference determinant of CCSD(T), RhH⁻ is a mixture of spins (⟨S²⟩ is 1.13, against 0.75 for a pure doublet), which makes CCSD(T) and B2GP-PLYP-D3(BJ) less sure.", "ωB97M-V": 1.02, "PBE0-D3(BJ)": 1.3, "r²SCAN-D4": 1.47, "B2GP-PLYP-D3(BJ)": 1.69, "CCSD(T)": 1.19}, {"member": "e⁻ + IrH(CO) → IrH⁻ + CO", "note": "In the reference determinant of B2GP-PLYP-D3(BJ), IrH⁻ is a mixture of spins (⟨S²⟩ is 1.06, against 0.75 for a pure doublet), which makes B2GP-PLYP-D3(BJ) less sure.", "ωB97M-V": 0.95, "PBE0-D3(BJ)": 1.36, "r²SCAN-D4": 1.51, "B2GP-PLYP-D3(BJ)": 1.5, "CCSD(T)": 1.03}, {"member": "e⁻ + BH(CO) → BH⁻ + CO", "ωB97M-V": 1.79, "PBE0-D3(BJ)": 2.22, "r²SCAN-D4": 2.32, "B2GP-PLYP-D3(BJ)": 1.86, "CCSD(T)": 1.49}], "agreement": {"margin": 0.05, "all methods": {"on_each_member's_sign": {"agree": 7, "disagree": 1}, "on_each_pair's_order": {"agree": 24, "disagree": 2, "too_close_to_tell": 2}}, "PBE0-D3(BJ) against ωB97M-V": {"on_each_member's_sign": {"agree": 7, "disagree": 1}, "on_each_pair's_order": {"agree": 27, "disagree": 1}, "mean_difference": 0.343, "mean_absolute_difference_as_percent_of_the_mean_size": 40.6, "mean_absolute_difference_in_changes_between_members_as_percent_of_their_mean_size": 12.0}, "r²SCAN-D4 against ωB97M-V": {"on_each_member's_sign": {"agree": 7, "disagree": 1}, "on_each_pair's_order": {"agree": 27, "disagree": 0, "too_close_to_tell": 1}, "mean_difference": 0.52, "mean_absolute_difference_as_percent_of_the_mean_size": 61.6, "mean_absolute_difference_in_changes_between_members_as_percent_of_their_mean_size": 14.2}, "B2GP-PLYP-D3(BJ) against ωB97M-V": {"on_each_member's_sign": {"agree": 8, "disagree": 0}, "on_each_pair's_order": {"agree": 25, "disagree": 1, "too_close_to_tell": 2}, "mean_difference": 0.45, "mean_absolute_difference_as_percent_of_the_mean_size": 54.5, "mean_absolute_difference_in_changes_between_members_as_percent_of_their_mean_size": 52.9}, "CCSD(T) against ωB97M-V": {"on_each_member's_sign": {"agree": 8, "disagree": 0}, "on_each_pair's_order": {"agree": 28, "disagree": 0}, "mean_difference": 0.0412, "mean_absolute_difference_as_percent_of_the_mean_size": 17.9, "mean_absolute_difference_in_changes_between_members_as_percent_of_their_mean_size": 26.9}}}]}